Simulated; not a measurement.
{"reaction": "W(OMe)5 → W(OMe)4 + OMe", "what": "Loss of OMe from pentamethoxotungsten as a radical, in the gas", "ligands": {"OMe": "methoxo"}, "about": "Each species is calculated as one uncharged molecule in vacuum, in its lowest form found, whatever its form in a real solid, liquid or vapour. Molecules are chosen to fill series, and some have never been made.", "series": ["Loss of OMe from M(OMe)5 as a radical, in the gas", "Loss of X from WX5 as a radical, in the gas"], "method": {"program": "The DFT code, in Gaussian basis sets, with all electrons and scalar relativity (X2C).", "structures": "Shapes, conformers and spins were searched with the learned potential OrbMol-v2. The lowest few of each spin were then relaxed in PBE0-D3(BJ), which also gave the harmonic vibrations. That used x2c-TZVPPall on C and H, and the energies' basis on other atoms.", "energies": "Single points on those structures, each with a search for lower electronic states, in x2c-TZVPPall (quadruple zeta from K on) with added diffuse functions, and with no counterpoise correction. Open shells are unrestricted, and so is a singlet where that lowers it. Each species has the spin that is lowest in ωB97M-V, which is the main method. ωB97M(2) is a double hybrid. Its second-order term can fail badly for a partly filled d shell, above all in the first row.", "thermal_terms": "An ideal gas at 1 bar, of rigid rotors with PBE0-D3(BJ)'s unscaled harmonic vibrations. The entropy of modes under about 100 cm⁻¹ is damped by Grimme's formula. Only one conformer counts, so entropies and free energies of floppy molecules are rough. All the methods share these terms, and the spin–orbit shift.", "charges_and_bond_orders": "Intrinsic charges and spin populations come from the DFT code's own form of intrinsic atomic orbitals, and bond orders are Wiberg–Mayer indices in similar orbitals.", "spin_orbit_coupling": "Its shift is that of self-consistent two-component PBE0, in a triple-zeta basis with spin–orbit core potentials on heavy atoms. A light degenerate radical has its first-order lowering instead, and a free F, Cl or Br atom has its hydride's shift plus that lowering (an atom's from the DFT code's built-in PBE atom)."}, "check_against_measurements": "This reaction counts as unchecked, as the check had too few cases like it. On 30 measured transition metals' bond enthalpies (nearly all to F, Cl or methyl, and none of them to Zr or Hf), ωB97M-V is off by a mean of 18 kJ/mol (4.8%), and passes the marks that were set beforehand.", "check_of_the_search": "Of 139 random reactions that were searched again, with 2.5 times the effort and other random starts, 0 of 263 species and 2 of 32 saddles came out over 4 kJ/mol lower. The largest fall in a barrier was 41 kJ/mol (13%). The reaction enthalpies moved by a mean of 0.1 kJ/mol (0.04%). That leaves out 1 whose repeat hadn't ended.", "products_less_reactants": {"enthalpy_at_298_K_kJ_per_mol": {"ωB97M-V": 304.3, "PBE0-D3(BJ)": 304.1, "r²SCAN-D4": 305.9, "ωB97M(2)": 310.5}, "agreement": "The 4 values agree on its sign. They span 6 kJ/mol, or 2% of ωB97M-V's.", "no_value": {"CCSD(T)": "A run failed, or lacked memory."}, "its_parts_kJ_per_mol": {"ωB97M-V electronic energy": 317.8, "spin–orbit shift": -2.1, "PBE0-D3(BJ) zero-point energy": -13.8, "heating to 298 K": 2.3}, "PBE0-D3(BJ)_entropy_at_298_K_J_per_mol_K": 164, "ωB97M-V_Gibbs_energy_at_1_bar_kJ_per_mol": {"298 K": 255, "500 K": 222, "700 K": 189}, "D3(BJ)_dispersion's_part_of_PBE0's_value_kJ_per_mol": 13.4}, "the_broken_bond_in_PBE0-D3(BJ)": {"ligand": "OMe", "distances_Å": {"W–O": 1.94}, "bond_order": 0.79, "relaxed_force_constant_N_per_m": 326, "ligand's_intrinsic_charge_e": -0.42, "ligand's_Bader_charge_e": -0.59, "electronic_energy_to_part_the_unrelaxed_fragments_kJ_per_mol": 467, "their_relaxation_afterwards_kJ_per_mol": {"the rest": -145, "the ligand": -5}}, "ceilings_on_the_rate": {"method": "A rough ceiling, as no path was searched: the equilibrium constant, times the rate at which the two products would rejoin if every collision of hard spheres 5 Å across did so, and at most kT/h. A barrier to rejoining, a change of spin or the need to line up makes the real rate lower, perhaps by powers of ten. It's the forward rate alone, in the high-pressure limit, so a small molecule at a reactor's pressure can be far slower, and a surface far faster. The rates aren't checked against measurements, and an error of 10 kJ/mol changes one 8-fold at 300 °C. The methods share their entropies, whose error can be tenfold too, and isn't in the spread.", "200 °C": {"log10_of_the_rate_per_s": {"ωB97M-V": -15.1, "PBE0-D3(BJ)": -15.1, "r²SCAN-D4": -15.3, "ωB97M(2)": -15.8}, "spread_across_methods_in_powers_of_ten": 0.7, "in_ωB97M-V": {"set_by": "the products' parting", "ΔH_kJ_per_mol": 303, "log10_of_the_prefactor_of_exp(−ΔH/RT)_per_s": 18.3}}, "300 °C": {"log10_of_the_rate_per_s": {"ωB97M-V": -9.3, "PBE0-D3(BJ)": -9.3, "r²SCAN-D4": -9.4, "ωB97M(2)": -9.9}, "spread_across_methods_in_powers_of_ten": 0.6, "in_ωB97M-V": {"set_by": "the products' parting", "ΔH_kJ_per_mol": 302, "log10_of_the_prefactor_of_exp(−ΔH/RT)_per_s": 18.2}}, "400 °C": {"log10_of_the_rate_per_s": {"ωB97M-V": -5.2, "PBE0-D3(BJ)": -5.2, "r²SCAN-D4": -5.3, "ωB97M(2)": -5.7}, "spread_across_methods_in_powers_of_ten": 0.5, "in_ωB97M-V": {"set_by": "the products' parting", "ΔH_kJ_per_mol": 300, "log10_of_the_prefactor_of_exp(−ΔH/RT)_per_s": 18.1}}}, "species": [{"species": "W(OMe)5", "name": "pentamethoxotungsten", "formula": "C5H15O5W", "spin": "doublet", "⟨S²⟩_in_ωB97M-V": 0.753, "starts_relaxed": {"by the learned potential": 40, "by DFT, until clearly higher": 1}, "in_PBE0-D3(BJ)": {"bonds_to_the_centre": [{"ligand": "OMe", "count": 1, "distances_Å": {"W–O": 1.94}, "bond_order": 0.79, "relaxed_force_constant_N_per_m": 326, "ligand's_intrinsic_charge_e": -0.42}, {"ligand": "OMe", "count": 2, "distances_Å": {"W–O": 1.886}, "bond_order": 0.92, "relaxed_force_constant_N_per_m": 393, "ligand's_intrinsic_charge_e": -0.35}, {"ligand": "OMe", "count": 1, "distances_Å": {"W–O": 1.858}, "bond_order": 0.95, "relaxed_force_constant_N_per_m": 390, "ligand's_intrinsic_charge_e": -0.32}, {"ligand": "OMe", "count": 1, "distances_Å": {"W–O": 1.926}, "bond_order": 0.81, "relaxed_force_constant_N_per_m": 351, "ligand's_intrinsic_charge_e": -0.39}], "angles_degrees": {"O–W–O": [88, 89, 90, 92, 93, 118, 120, 122, 175]}, "centre's_charge_e": {"intrinsic": 1.82, "Bader": 2.8}, "centre's_intrinsic_spin_population": 0.89, "dipole_moment_D": 1.16, "highest_filled_level_eV": -4.71, "orbital_gap_eV": 3.33, "zero_point_energy_kJ_per_mol": 551.0, "entropy_at_298_K_J_per_mol_K": 575, "strongest_harmonic_infrared_bands_[cm⁻¹,km/mol]": [[554, 213], [1092, 323], [1105, 630], [3002, 199], [3031, 251]], "atoms_Å": "W 0.000 0.000 0.000; C -1.371 2.407 -1.278; O -1.406 1.233 -0.516; H -2.084 3.132 -0.872; H -0.371 2.851 -1.279; H -1.658 2.199 -2.315; C 2.622 1.455 -0.081; O 1.233 1.389 -0.329; H 3.010 0.501 0.278; H 2.814 2.230 0.666; H 3.129 1.733 -1.008; C -1.505 -1.266 -2.278; O -0.439 -1.183 -1.364; H -2.209 -0.444 -2.123; H -2.022 -2.218 -2.141; H -1.109 -1.223 -3.295; C -1.893 0.532 2.279; O -0.770 -0.102 1.711; H -2.559 -0.231 2.689; H -2.428 1.125 1.535; H -1.562 1.180 3.094; C 1.359 -2.250 1.441; O 1.441 -1.111 0.633; H 2.342 -2.475 1.864; H 0.646 -2.100 2.260; H 1.032 -3.115 0.852"}}, {"species": "W(OMe)4", "name": "tetramethoxotungsten", "formula": "C4H12O4W", "spin": "singlet", "spins_tried": ["singlet", "triplet"], "starts_relaxed": {"by the learned potential": 66, "by DFT, until clearly higher": 5}, "in_PBE0-D3(BJ)": {"bonds_to_the_centre": [{"ligand": "OMe", "count": 2, "distances_Å": {"W–O": 1.845}, "bond_order": 1.01, "relaxed_force_constant_N_per_m": 389, "ligand's_intrinsic_charge_e": -0.28}, {"ligand": "OMe", "count": 2, "distances_Å": {"W–O": 1.866}, "bond_order": 0.95, "relaxed_force_constant_N_per_m": 353, "ligand's_intrinsic_charge_e": -0.33}], "angles_degrees": {"O–W–O": [89, 90, 96, 162]}, "centre's_charge_e": {"intrinsic": 1.22, "Bader": 2.2}, "dipole_moment_D": 1.44, "highest_filled_level_eV": -4.97, "orbital_gap_eV": 4.29, "zero_point_energy_kJ_per_mol": 441.7, "entropy_at_298_K_J_per_mol_K": 506, "strongest_harmonic_infrared_bands_[cm⁻¹,km/mol]": [[1168, 434], [1182, 278], [1189, 367], [1197, 379], [3020, 317]], "atoms_Å": "W 0.000 0.000 0.000; C -2.152 1.727 -1.351; O -1.396 1.160 -0.329; H -2.361 0.980 -2.124; H -1.613 2.565 -1.801; H -3.096 2.092 -0.940; C 2.627 -1.287 -0.979; O 1.653 -0.861 -0.080; H 3.114 -2.184 -0.589; H 2.192 -1.516 -1.957; H 3.384 -0.508 -1.110; C -0.631 -2.458 -1.752; O -0.599 -1.122 -1.365; H 0.225 -3.009 -1.348; H -1.548 -2.933 -1.394; H -0.609 -2.521 -2.844; C 1.044 0.352 2.868; O 0.420 0.672 1.666; H 1.944 -0.241 2.681; H 1.320 1.273 3.386; H 0.365 -0.222 3.505"}}, {"species": "OMe", "name": "methoxyl radical", "formula": "CH3O", "smiles": "C[O]", "spin": "doublet", "⟨S²⟩_in_ωB97M-V": 0.754}], "run_times": ["search over shapes, conformers and spins, with the learned potential OrbMol-v2, 3 runs (5 to 26 atoms): 16 to 304 s each on 4 vCPUs (AMD EPYC, Intel Xeon).", "PBE0-D3(BJ) relaxations and vibrations, in the DFT code (26 atoms): 643 s on 16 vCPUs (AMD EPYC).", "single points in four functionals, with PBE0's charges and bond orders, in the DFT code, 2 runs (26 atoms): 276 to 379 s each on 16 vCPUs (AMD EPYC).", "PBE0-D3(BJ) relaxation along soft imaginary modes, and vibrations, in the DFT code (26 atoms): 1,225 s on 16 vCPUs (AMD EPYC).", "PBE0-D3(BJ) relaxations and vibrations, in the DFT code (21 atoms): 1,557 s on 8 vCPUs (AMD EPYC).", "single points in four functionals, with PBE0's charges and bond orders, in the DFT code (21 atoms): 728 s on 8 vCPUs (AMD EPYC).", "PBE0-D3(BJ) relaxations and vibrations, in the DFT code (5 atoms): 26 s on 4 vCPUs (AMD EPYC).", "single points in four functionals, with PBE0's charges and bond orders, in the DFT code (5 atoms): 17 s on 4 vCPUs (AMD EPYC).", "PBE0 single points without and with spin–orbit coupling, in the DFT code, 2 runs (21 to 26 atoms): 45 to 528 s each on 8 vCPUs (AMD EPYC, Intel Xeon).", "CCSD(T), not tried on CPUs once it had given no value on a GPU: 1 s on 4 vCPUs (AMD EPYC).", "CCSD(T) in a triple-zeta basis, and MP2 in a quadruple-zeta one, in the DFT code (21 atoms): 26 s on one H200.", "PBE0 single points without and with spin–orbit coupling, in the DFT code (5 atoms): 7 s on 4 vCPUs (AMD EPYC).", "CCSD(T) in a triple-zeta basis, and MP2 in a quadruple-zeta one, in the DFT code (5 atoms): 16 s on 4 vCPUs (AMD EPYC).", "PBE0-D3(BJ) single points of the two unrelaxed fragments, in the DFT code (21 atoms): 88 s on 8 vCPUs (AMD EPYC)."]}